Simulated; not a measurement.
{"formula": "Cd2BeBr6", "space_group": "C2/c", "property": "Bader charges", "method": {"name": "r²SCAN+rVV10, with Bader's analysis of the density", "program": "our DFT code", "known_error": "In our tests on over 100 crystals, our DFT code's and VASP's mean charges of an element differed by 0.01 e in the median, and by about 0.3 e at most, in perchlorates, where our DFT code's match a calculation with all the electrons."}, "notes": ["Sites are numbered by element in the order of the structure's list, and are given only where an element's atoms differ by 0.05 e or more.", "A Bader charge is not an oxidation state: in a salt it's usually smaller, and in an alloy it also counts how the atoms share the space.", "Our own script averages the atoms' charges, and gives any maximum of the density on a bond between two like atoms of a non-metal or metalloid to those atoms.", "The remaining notes are on the crystal's structure and ground state.", "The gap of a halide in r²SCAN+rVV10 is typically 25 to 35% too narrow, by our tests."], "caution": "The crystal's structure or ground state is in some doubt; see the notes after the results.", "values": {"mean_charges_e": {"Cd": 1.05, "Be": 1.69, "Br": -0.63}, "charges_of_unlike_sites_e": {"Br1": -0.68, "Br2": -0.69, "Br3": -0.52}, "mean_basin_volumes_Å3": {"Cd": 19.3, "Be": 2.1, "Br": 37.3}}, "structure": {"cell": {"a": 14.12, "b": 13.824, "c": 6.396, "beta": 121.63}, "sites": [["Cd", "8f", 0.2082, 0.0936, 0.4346], ["Be", "4e", 0, 0.3254, 0.25], ["Br", "8f", 0.1093, 0.4108, 0.5805], ["Br", "8f", 0.1074, 0.2478, 0.1531], ["Br", "8f", 0.1357, 0.0809, 0.7308]], "relaxed_in": "r²SCAN+rVV10", "starting_structure": "a calculated one from the Alexandria database"}, "ground_state": {"method": "r²SCAN+rVV10", "program": "our DFT code", "energy_above_hull_meV_per_atom": 65, "magnetic_order": "none"}, "notes_on_the_results": {"notes": ["The remaining notes are on the crystal's structure and ground state.", "The crystal's relaxation moved far from the starting structure."]}, "run_times": {"this_property": ["Our DFT code, r²SCAN+rVV10 single point with Bader charges (18 atoms, 81 k-points): 19 s on 16 vCPUs (Intel Xeon)."]}}